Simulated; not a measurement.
{"formula": "BaPdAuIn2", "space_group": "P4/nmm", "property": "relaxed structure and formation energy", "method": {"name": "r²SCAN", "program": "dft", "known_error": "On alloys and other crystals with few anions or none in our tests, it missed measured formation enthalpies by 0.05 eV per atom and volumes by 1.5% on average. Its competing phases and elements may have used any of our builds. Put on one zero, their energies agreed within 0.13 meV per atom in nine of ten, but about one magnetic run in fifty ended in another state."}, "notes": ["A learned potential took the relaxation's first steps, and DFT finished it. No distortion of lower symmetry was looked for, except any that an order of spins or orbitals brings, so the crystal may be unstable against one.", "The values with spin–orbit coupling rest on a further run, with no atom moved. All the others leave it out.", "The hull is built from a list of measured and predicted phases of these elements, in the same method. Most of those were relaxed by a learned potential and then loosely by DFT, which in a few left the potential's cell as it was.", "In our tests the cohesive energies of 22 transition metals missed by 0.4 eV per atom on average, and a compound carries its elements' errors in proportion.", "The states at the Fermi level are averaged over about 0.1 eV.", "A label such as In1 counts that element's sites, in the structure's order.", "The formation energy is relative to bcc Ba, fcc Pd (ferromagnetic in r²SCAN, unlike the real metal; the moments lower that metal by about 10 meV per Pd atom), fcc Au and tetragonal In.", "Our list of phases has no other structure of this formula, so none was compared."], "values": {"formation_energy_eV_per_atom": -0.678, "energy_above_hull_meV_per_atom": 2, "cohesive_energy_eV_per_atom": 3.55, "band_gap_eV": 0.0, "states_at_fermi_level_per_eV_per_atom": 0.44, "unenhanced_sommerfeld_coefficient_mJ_per_K2_per_mol_of_atoms": 1.05, "density_g_per_cm3": 8.7, "volume_Å3_per_atom": 25.58, "magnetic_order": "none", "formation_energy_with_spin_orbit_eV_per_atom": -0.684, "band_gap_with_spin_orbit_eV": 0.0, "states_at_fermi_level_with_spin_orbit_per_eV_per_atom": 0.44, "dimensions_of_bonding": 3, "is_polar": false, "nearest_neighbours_Å": {"Pd–In": 2.69, "Au–In": 2.79, "Ba–Pd": 3.56}, "neighbours": {"Ba": "4 Pd at 3.56 Å, 4 Au at 3.68 Å and 9 In (4 at 3.69, 4 at 3.75 and 1 at 3.82 Å)", "Pd": "4 In at 2.69 Å, 4 Pd at 3.41 Å and 4 Ba at 3.56 Å", "Au": "5 In (1 at 2.79 and 4 at 2.84 Å) and 4 Ba at 3.68 Å", "In1": "4 Au at 2.84 Å, 4 In at 3.41 Å and 4 Ba at 3.75 Å [distorted cuboctahedron]", "In2": "4 Pd at 2.69 Å, 1 Au at 2.79 Å and 5 Ba (4 at 3.69 and 1 at 3.82 Å)"}, "lowest_mixture_of_other_formulas": [{"formula": "BaAuIn3", "space_group": "I4mm", "share_of_atoms": 0.412, "formation_energy_eV_per_atom": -0.616, "structure_is_by_analogy": true}, {"formula": "BaPd3In2", "space_group": "P6mm", "share_of_atoms": 0.353, "formation_energy_eV_per_atom": -0.707, "structure_is_from": "our own calculations"}, {"formula": "BaAu2", "space_group": "P6/mmm", "share_of_atoms": 0.176, "formation_energy_eV_per_atom": -0.816, "structure_is_from": "the Materials Project"}, {"formula": "Pd2In3", "space_group": "P-3m1", "share_of_atoms": 0.059, "formation_energy_eV_per_atom": -0.556, "structure_is_from": "the Materials Project"}], "energy_above_that_mixture_meV_per_atom": 2}, "structure": {"origin_choice": 2, "cell": {"a": 4.823, "c": 10.995}, "sites": [["Ba", "2c", 0.25, 0.25, 0.2385], ["Pd", "2a", 0.75, 0.25, 0], ["Au", "2c", 0.25, 0.25, 0.6369], ["In", "2b", 0.75, 0.25, 0.5], ["In", "2c", 0.25, 0.25, 0.8909]], "relaxed_in": "r²SCAN", "before_relaxation": {"source": "a calculated one from the Open Quantum Materials Database", "space_group": "P4/nmm", "origin_choice": 2, "cell": {"a": 4.854, "c": 11.099}, "sites": [["Ba", "2c", 0.25, 0.25, 0.2373], ["Pd", "2a", 0.75, 0.25, 0], ["Au", "2c", 0.25, 0.25, 0.6381], ["In", "2b", 0.75, 0.25, 0.5], ["In", "2c", 0.25, 0.25, 0.8909]]}}, "notes_on_the_results": {"notes": ["No lower state came from starting with parallel spins."]}, "run_times": {"relaxation_and_ground_state": ["The learned potential PET-MAD, first guess at the structure, which DFT may not use (10 atoms): 14 s on 4 vCPUs (Intel Xeon).", "r²SCAN single point, 5 runs (10 atoms): from 11 s (128 k-points, light settings) to 23 s (384 k-points) on 4 vCPUs (AMD EPYC), summing to 81 s.", "r²SCAN relaxation (10 atoms, 144 k-points, 5 steps): 23 s on 4 vCPUs (AMD EPYC).", "r²SCAN single point with band energies (10 atoms, 192 k-points, bands at 101 k-points): 13 s on 16 vCPUs (AMD EPYC).", "r²SCAN single point with density of states (10 atoms, 72 k-points, 576-point k-mesh for the density of states): 26 s on 4 vCPUs (AMD EPYC).", "r²SCAN+SOC single point with density of states (10 atoms, 72 k-points, 576-point k-mesh for the density of states): 26 s on 16 vCPUs (AMD EPYC).", "Together these used 20 vCPU-minutes."]}}